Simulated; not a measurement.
{"formula": "Eu2AgTe4", "space_group": "P-4m2", "property": "Mössbauer parameters", "of": {"nucleus": "151Eu"}, "method": {"name": "r²SCAN+rVV10", "program": "dft", "known_error": "In our tests its isomer shifts missed 26 measured ones by 1.3 mm/s on average, of a range of 14."}, "notes": ["The parameters are for atoms at rest. Velocities are for the γ ray of 21.54 keV. The coupling is eQVzz, for the ground level's tabulated quadrupole moment Q of +903 mb (Stone, IAEA, INDC(NDS)-0833, 2021).", "The isomer shift is against EuF₃, from the density at the nucleus by a straight line that is fitted to the measured shifts of 26 sites. It spreads the shifts of Eu(II) about half as widely again as they are measured. For Eu(III) it has held only in oxides and a fluoride. Beside Cl and Br, r²SCAN left that ion partly divalent, and its shift 4 mm/s too low. We haven't compared this nucleus's calculated couplings with measured ones.", "Spin–orbit coupling is left out, which can move the gradients at and beside Eu and Te. In our tests it moved some heavy elements' by next to nothing, and Bi's in Bi₂Se₃ by over half.", "The gradients are those of the magnetic state, whose order, uneven filling of the orbitals or slight distortion can give a site a gradient or an asymmetry that the structure's symmetry forbids.", "In a metal, Eu that is really trivalent or of intermediate valence can come out too nearly divalent, with a shift that is several mm/s too low.", "The remaining notes are on the crystal's structure and ground state.", "r²SCAN puts Eu's filled 4f levels too high, which narrows the gap of a compound of divalent Eu or closes it, and its volume can be 5% too small."], "caution": "The crystal's structure or ground state is in some doubt; see the notes after the results.", "values": {"sites": {"Eu": {"isomer_shift_mm_per_s": -10.8, "quadrupole_coupling_mm_per_s": 6.25, "Vzz_1e21_V_per_m2": 4.97, "asymmetry": 0.39, "Vzz_axis": "along c"}}}, "structure": {"cell": {"a": 4.458, "c": 10.46}, "sites": [["Ag", "1a", 0, 0, 0], ["Eu", "2g", 0, 0.5, 0.2538], ["Te", "1c", 0.5, 0.5, 0.5], ["Te", "1d", 0, 0, 0.5], ["Te", "2g", 0, 0.5, 0.839]], "relaxed_in": "r²SCAN+rVV10", "starting_structure": "a calculated one, made by putting other elements into a structure from the Materials Project or the Crystallography Open Database and relaxing it with the learned potential PET-OMat"}, "ground_state": {"method": "r²SCAN+rVV10", "program": "dft", "energy_above_hull_meV_per_atom": 0, "magnetic_order": "ferromagnetic"}, "notes_on_the_results": {"notes": ["No hyperfine field is given, since in our tests at Eu and Gd its contact part was 3 to 8 times the whole measured field.", "The remaining notes are on the crystal's structure and ground state.", "r²SCAN+rVV10 can choose the wrong magnetic order in a metal."]}, "run_times": {"this_property": ["r²SCAN+rVV10 single point with electric field gradients, 2 runs (7 atoms, spin-polarised): 71 s (864 k-points) and 3.0 min (1,960 k-points) on 16 vCPUs (Intel Xeon)."]}}